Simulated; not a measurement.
{"series": "Ru(tmm)(CO)2* → Ru(tmm)(CO)* + CO* (tmm is trimethylenemethane, C4H6), on the clean faces of conductors", "what_changes": "the face", "about": "These values are gathered from the members' own records, and the series may have further members that aren't given here. A pair of members is compared in the methods that have both. The methods disagree on it if two put it in opposite orders, each by more than any stated margin, and it's otherwise too close to tell if one is within that margin. Signs are counted likewise. A percentage is null where the mean size is within the margin. Agreement between methods doesn't show that they're right.", "quantities": [{"quantity": "the reaction's energy, in eV", "methods_and_checks": ["Plane-wave PAW DFT. rev-vdW-DF2 made the structures and vibrations, from starts that learned potentials proposed, and r²SCAN+rVV10, optB88-vdW and RPBE are single points on those structures. optB88-vdW is close kin to rev-vdW-DF2, so their agreement shows little, and RPBE has no dispersion, so it binds large fragments too weakly. A star marks what is adsorbed. Each fragment is alone in its cell on a clean face, where a film that grows is crowded and rough. Energies are electronic, with no zero-point energy unless they say so. Against 9 binding energies of H, O and small molecules on Ru, Rh and Ir, derived from measurements, the mean absolute error was 0.33 eV (29% of the mean size) in rev-vdW-DF2, 0.49 (43%) in r²SCAN+rVV10, 0.33 (29%) in optB88-vdW and 0.29 (25%) in RPBE. In rev-vdW-DF2, all of them were too strong. RPBE's error is mostly that of NH₃ and two alkanes, which it binds too weakly or not at all. In rev-vdW-DF2, 7 differences between them of over 0.2 eV (0.61 on average) were 25% off, and 100% had the right sign. So rev-vdW-DF2 missed our pass mark (0.2 eV and 25%, with differences under 50% off and 85% right in sign). Trends between faces are barely tested. No measured case had a halogen, a precursor or a large ligand, or was on Mo or a compound. In all 26 whole reactions that were checked against tabulated enthalpies (of metal halides, carbonyls and RuO₄), all four methods put the way from the gaseous precursor to the film too far uphill, by a mean 1.6 to 1.9 eV a molecule (47% to 57% of the mean size). Their spread doesn't show this error, and how it's shared among the steps is unknown."], "members": [{"member": "CsCl-type RuSi(110)", "rev-vdW-DF2": -0.31, "r²SCAN+rVV10": -0.41, "optB88-vdW": -0.27, "RPBE": -0.39}, {"member": "Ru(0001)", "rev-vdW-DF2": -0.39, "r²SCAN+rVV10": -0.47, "optB88-vdW": -0.28, "RPBE": -0.26}, {"member": "Ru(10-11)", "rev-vdW-DF2": -0.38, "r²SCAN+rVV10": -0.39, "optB88-vdW": -0.32, "RPBE": -0.53}, {"member": "Ru(10-15)", "rev-vdW-DF2": -0.38, "r²SCAN+rVV10": -0.38, "optB88-vdW": -0.36, "RPBE": -0.42}, {"member": "RuAl(100)", "note": "Ru(tmm)(CO)2* is 0.11 eV higher in rev-vdW-DF2 in the lowest pose found with no bond past the usual limit.", "rev-vdW-DF2": 1.07, "r²SCAN+rVV10": 1.0, "optB88-vdW": 1.14, "RPBE": 0.96}, {"member": "RuAl(110)", "rev-vdW-DF2": -0.28, "r²SCAN+rVV10": -0.11, "optB88-vdW": -0.38, "RPBE": -0.66}], "agreement": {"margin": 0.05, "all methods but RPBE": {"on_each_member's_sign": {"agree": 6, "disagree": 0}, "on_each_pair's_order": {"agree": 5, "disagree": 4, "too_close_to_tell": 6}}, "all methods": {"on_each_member's_sign": {"agree": 6, "disagree": 0}, "on_each_pair's_order": {"agree": 5, "disagree": 7, "too_close_to_tell": 3}}, "r²SCAN+rVV10 against rev-vdW-DF2": {"on_each_member's_sign": {"agree": 6, "disagree": 0}, "on_each_pair's_order": {"agree": 9, "disagree": 0, "too_close_to_tell": 6}, "mean_difference": -0.015, "mean_absolute_difference_as_percent_of_the_mean_size": 15.3, "mean_absolute_difference_in_changes_between_members_as_percent_of_their_mean_size": 21.5}, "optB88-vdW against rev-vdW-DF2": {"on_each_member's_sign": {"agree": 6, "disagree": 0}, "on_each_pair's_order": {"agree": 6, "disagree": 2, "too_close_to_tell": 7}, "mean_difference": 0.0333, "mean_absolute_difference_as_percent_of_the_mean_size": 14.2, "mean_absolute_difference_in_changes_between_members_as_percent_of_their_mean_size": 15.9}, "RPBE against rev-vdW-DF2": {"on_each_member's_sign": {"agree": 6, "disagree": 0}, "on_each_pair's_order": {"agree": 6, "disagree": 4, "too_close_to_tell": 5}, "mean_difference": -0.105, "mean_absolute_difference_as_percent_of_the_mean_size": 31.7, "mean_absolute_difference_in_changes_between_members_as_percent_of_their_mean_size": 37.9}}}, {"quantity": "the barrier, as the rise from the reactants to the highest of them, the top and the products, in eV", "methods_and_checks": ["Plane-wave PAW DFT. rev-vdW-DF2 made the structures and vibrations, from starts that learned potentials proposed, and r²SCAN+rVV10, optB88-vdW and RPBE are single points on those structures. optB88-vdW is close kin to rev-vdW-DF2, so their agreement shows little, and RPBE has no dispersion, so it binds large fragments too weakly. A star marks what is adsorbed. Each fragment is alone in its cell on a clean face, where a film that grows is crowded and rough. Energies are electronic, with no zero-point energy unless they say so. Against 15 barriers of small molecules on Ru, Rh, Ir and NiAl, derived from measurements (three are those of functionals that match molecular beams, one of them RPBE), the mean absolute error was 0.41 eV (46% of the mean size) in rev-vdW-DF2, 0.50 (55%) in r²SCAN+rVV10, 0.35 (39%) in optB88-vdW and 0.16 (18%) in RPBE. On average rev-vdW-DF2 put the 7 from the gas 0.56 eV (77%) too low, the 5 splittings on the surface 0.29 eV (31%) too low and the 3 recombinations 0.28 eV (22%) too high. In rev-vdW-DF2, 29 differences between them of over 0.2 eV (0.87 on average) were 58% off, and 86% had the right sign. So rev-vdW-DF2 missed our pass mark (0.2 eV and 25%, with differences under 50% off and 85% right in sign). RPBE met it. Trends between faces are barely tested. No measured case had a halogen, a precursor or a large ligand, or was on Mo or a silicide. In all 26 whole reactions that were checked against tabulated enthalpies (of metal halides, carbonyls and RuO₄), all four methods put the way from the gaseous precursor to the film too far uphill, by a mean 1.6 to 1.9 eV a molecule (47% to 57% of the mean size). Their spread doesn't show this error, and how it's shared among the steps is unknown."], "members": [{"member": "CsCl-type RuSi(110)", "rev-vdW-DF2": 0.34, "r²SCAN+rVV10": 0.4, "optB88-vdW": 0.33, "RPBE": 0.35}, {"member": "Ru(0001)", "rev-vdW-DF2": 0.41, "r²SCAN+rVV10": 0.44, "optB88-vdW": 0.43, "RPBE": 0.42}, {"member": "Ru(10-11)", "rev-vdW-DF2": 0.36, "r²SCAN+rVV10": 0.45, "optB88-vdW": 0.26, "RPBE": 0.05}, {"member": "Ru(10-15)", "rev-vdW-DF2": 0.18, "r²SCAN+rVV10": 0.24, "optB88-vdW": 0.12, "RPBE": 0.02}, {"member": "RuAl(100)", "note": "Ru(tmm)(CO)2* is 0.11 eV higher in rev-vdW-DF2 in the lowest pose found with no bond past the usual limit. ", "rev-vdW-DF2": 1.44, "r²SCAN+rVV10": 1.43, "optB88-vdW": 1.34, "RPBE": 1.56}, {"member": "RuAl(110)", "rev-vdW-DF2": 0.25, "r²SCAN+rVV10": 0.29, "optB88-vdW": 0.22, "RPBE": 0.23}], "agreement": {"margin": 0.05, "all methods but RPBE": {"on_each_member's_sign": {"agree": 6, "disagree": 0}, "on_each_pair's_order": {"agree": 10, "disagree": 0, "too_close_to_tell": 5}}, "all methods": {"on_each_member's_sign": {"agree": 4, "disagree": 0, "too_close_to_tell": 2}, "on_each_pair's_order": {"agree": 9, "disagree": 1, "too_close_to_tell": 5}}, "r²SCAN+rVV10 against rev-vdW-DF2": {"on_each_member's_sign": {"agree": 6, "disagree": 0}, "on_each_pair's_order": {"agree": 11, "disagree": 0, "too_close_to_tell": 4}, "mean_difference": 0.045, "mean_absolute_difference_as_percent_of_the_mean_size": 9.7, "mean_absolute_difference_in_changes_between_members_as_percent_of_their_mean_size": 9.0}, "optB88-vdW against rev-vdW-DF2": {"on_each_member's_sign": {"agree": 6, "disagree": 0}, "on_each_pair's_order": {"agree": 12, "disagree": 0, "too_close_to_tell": 3}, "mean_difference": -0.0467, "mean_absolute_difference_as_percent_of_the_mean_size": 10.7, "mean_absolute_difference_in_changes_between_members_as_percent_of_their_mean_size": 13.2}, "RPBE against rev-vdW-DF2": {"on_each_member's_sign": {"agree": 4, "disagree": 0, "too_close_to_tell": 2}, "on_each_pair's_order": {"agree": 11, "disagree": 1, "too_close_to_tell": 3}, "mean_difference": -0.0583, "mean_absolute_difference_as_percent_of_the_mean_size": 21.1, "mean_absolute_difference_in_changes_between_members_as_percent_of_their_mean_size": 39.6}}}]}